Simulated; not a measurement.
{"formula": "C2H12FeN10O6", "space_group": "P-1", "property": "magnetocrystalline anisotropy and orbital moments", "method": {"name": "r²SCAN with spin–orbit coupling, in the projected form, by second variation, summed by tetrahedra", "program": "dft", "known_error": "On 20 ferromagnetic metals in our tests, given their measured structures and orders, it had the measured easy direction for 16 and the anisotropy constant within a factor of two for 10, but another order can reverse its sign. r²SCAN has no unique form for spins that can tilt. On 60 random magnets with small cells, in the DFT code but with smearing, older PAW data and coarser k-meshes, the spin–orbit part in its multicollinear form, which we trust less, differed from the projected form's by a median of 21%, and had the other sign for 6. In the projected form, second variation came within 10% of self-consistent runs for 56 of the 58 of those that had both."}, "notes": ["These values belong to the calculated collinear order, which may well not be the real one, and another order would have others.", "The anisotropy is for 0 K, and includes the dipolar energy. We haven't tested the orbital moments against measurements.", "An element's sites are numbered as they come in the structure.", "The remaining notes are on the crystal's structure and ground state.", "Without a U, r²SCAN+rVV10 can turn an insulating salt or complex with moments into a metal.", "r²SCAN+rVV10 can give a metal moments that are too large, or that the real one lacks, and can choose the wrong order."], "caution": "The crystal's structure or ground state is in some doubt; see the notes after the results.", "values": {"anisotropy_constant_MJ_per_m3": 0.18, "anisotropy_energy_meV_per_magnetic_atom": 0.31, "easy_axis": "[1 −0.29 −0.08]", "hard_axis": "[−0.11 1 0.92]", "direction_is_clear_of_the_k_point_error": true, "spin_magnetisation_T": 0.17, "orbital_moments_μB": {"spins along [1 −0.29 −0.08]": {"Fe": 0.038}, "spins along [0.13 1 −0.89]": {"Fe": 0.032}}}, "structure": {"cell": {"a": 6.11, "b": 6.64, "c": 7.567, "alpha": 77.64, "beta": 74.96, "gamma": 70.91}, "sites": [["Fe", "1a", 0, 0, 0], ["C", "2i", 0.2005, 0.1251, 0.5663], ["O", "2i", 0.1347, 0.2165, 0.0542], ["O", "2i", 0.3385, 0.8004, 0.9285], ["O", "2i", 0.3608, 0.4538, 0.7996], ["N", "2i", 0.0246, 0.1499, 0.719], ["N", "2i", 0.1141, 0.6814, 0.5228], ["N", "2i", 0.1147, 0.2295, 0.4148], ["N", "2i", 0.1688, 0.728, 0.3431], ["N", "2i", 0.4266, 0.0092, 0.579], ["H", "2i", 0.1574, 0.22, 0.1781], ["H", "2i", 0.2239, 0.305, 0.9584], ["H", "2i", 0.2903, 0.5208, 0.69], ["H", "2i", 0.341, 0.6629, 0.8933], ["H", "2i", 0.4173, 0.8715, 0.812], ["H", "2i", 0.4702, 0.6226, 0.2422]], "relaxed_in": "r²SCAN+rVV10", "starting_structure": "a measured one from the Crystallography Open Database"}, "ground_state": {"method": "r²SCAN+rVV10", "program": "dft", "energy_above_hull_meV_per_atom": 223, "magnetic_order": "ferromagnetic", "kind_of_order_is_decided_in_this_method": false}, "notes_on_the_results": {"notes": ["Spin–orbit coupling is added to the collinear state by second variation. In r²SCAN the spin moments within atomic spheres are Fe 3.77, O1 0.03, O2 0.03, N5 −0.08 μB.", "The easiest direction is [1 −0.29 −0.08]. Spins along [0.13 1 −0.89] cost 0.309 meV per magnetic atom more, and along [−0.11 1 0.92], the hardest, 0.505. The barrier between the first two is K = 0.179 MJ/m³.", "In meV per magnetic atom, the energy along [0.13 1 −0.89] less that along [1 −0.29 −0.08] is made of +0.291 from spin–orbit coupling in second variation with smearing, +0.001 from removing the smearing and +0.017 from the dipolar fields between the atoms (without a sample's shape). Half the change in each element's spin–orbit energy is Fe +0.310, C +0.000, O −0.032, N +0.013, H +0.000. That splits what two elements cause together equally between them, and would add up to the first part if second order were exact.", "Orbital moments are means over a site's atoms, projected on orthogonalised (Löwdin) atomic orbitals, in second variation, and positive where parallel to the atom's spin.", "The anisotropy field 2|K|/M would be 2.67 T and the hardness 2.82, but no field, magnetic hardness or energy product is given as a value where μ₀M is under 0.2 T.", "The dipolar part is summed over the spin density of the run without spin–orbit coupling. It leaves out each atom's field on itself, taking an atom to be all the points that lie nearest to it. With touching spheres as the atoms, it would be +0.016 meV per magnetic atom, in place of +0.017.", "In its projected form, r²SCAN sees the spin density only along the direction that is being tested, so a tilt of the spins away from that direction has no exchange field.", "The finest k-mesh has 1,400 points. The directions' energies are summed on it by tetrahedra, which have no smearing but converge more slowly with the k-mesh. The density, the spin and orbital moments and the elements' shares have a Gaussian smearing of 0.1 eV. The PAW data and the cutoff, of 594 eV, are the defaults of the DFT code.", "The remaining notes are on the crystal's structure and ground state.", "Its volume ends 9% smaller than in the measured structure from which it began. The calculation leaves out thermal and zero-point expansion.", "The magnetic order is undecided, since the lowest states are too close to rank with confidence."]}, "run_times": {"this_property": ["r²SCAN single point (31 atoms, 175 k-points, spin-polarised): 87 s on 8 vCPUs (Intel Xeon).", "NumPy and SciPy, dipolar sum over the spin density: 18 s on 8 vCPUs (Intel Xeon).", "r²SCAN single point with force-theorem magnetic anisotropy, continued from the converged state (31 atoms, 175 k-points, 1,400-point k-mesh for the non-self-consistent bands, spin-polarised): 11 min on 8 vCPUs (Intel Xeon).", "Together these used 98 vCPU-minutes."]}}